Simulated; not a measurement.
{"formula": "Ca2Rh4ZnGe3", "space_group": "P-4m2", "property": "orbital make-up of the electronic states", "method": {"name": "r²SCAN, with Löwdin's projections of the states", "program": "our DFT code", "known_error": "In our tests on 61 crystals, our DFT code and VASP agreed within 0.05 eV on a centre and 1 point on a share nine times in ten, but another choice of orbitals often changes a share by 10 to 60% of itself, and typically moves a centre by 0.1 eV, or by 0.3 for an early metal's d and 0.7 for a metal's p."}, "notes": ["Our DFT code projects the states on free atoms' orbitals, made orthogonal by Löwdin's method, and our own script averages over energy, so counts and shares are approximate.", "A shell's centre is the mean energy of the middle 80% of its filled states, over all its element's atoms, and its marks are the means around their 10% and 90% points. Its count includes its share of the bonds, so a formally empty shell has one too.", "In our tests against measurement (in arXiv:1505.05245 and arXiv:2007.11150), r²SCAN put the d states of Zn and Cd 1.6 to 3.2 eV too high.", "Energies are from the Fermi level, and states are counted down to −12 eV, or −17 for Zn 3d, Ge 4s and Ge 4p. A shell may have gaps between its marks, so its centre is a mean and needn't be a level. Weight in a distant band can pull a mark far out, and the centre too.", "Densities of states are of both spins, and are converged to about 5%, except beside narrow peaks and in dips. Those at the Fermi level are averaged over about 0.1 eV, so beside a steep edge they take in its tail.", "The rest of the states lies in shells that aren't named, such as most elements' outer s, or in no orbital, as between the atoms. Most metals' empty p shells aren't projected on, so their neighbours' counts and shares take in part of that weight.", "The empty d shell of Ca is projected on for the shares, and not for the counts.", "The d shell of Ca is wide enough to take in part of the neighbours' states, so its weight at the Fermi level can be too high."], "structure": {"cell": {"a": 4.19, "c": 10.082}, "sites": [["Ca", "2g", 0, 0.5, 0.2509], ["Rh", "1a", 0, 0, 0], ["Rh", "1b", 0.5, 0.5, 0], ["Rh", "2g", 0, 0.5, 0.632], ["Zn", "1c", 0.5, 0.5, 0.5], ["Ge", "1d", 0, 0, 0.5], ["Ge", "2g", 0, 0.5, 0.873]], "relaxed_in": "r²SCAN", "starting_structure": "a calculated one from the Alexandria database"}, "values": {"filled_shells": {"Rh 4d": {"electrons_per_atom": 8.6, "centre_eV": -2.74, "lower_mark_eV": -4.7, "upper_mark_eV": -1.4}, "Zn 3d": {"electrons_per_atom": 10.0, "centre_eV": -7.39, "lower_mark_eV": -7.5, "upper_mark_eV": -7.0}, "Ge 4s": {"electrons_per_atom": 1.5, "centre_eV": -9.35, "lower_mark_eV": -10.2, "upper_mark_eV": -4.7}, "Ge 4p": {"electrons_per_atom": 3.0, "centre_eV": -3.63, "lower_mark_eV": -5.4, "upper_mark_eV": -0.9}}, "states_at_the_fermi_level_per_eV_per_atom": 0.38, "mean_states_per_eV_per_atom_in_ranges_from_the_fermi_level": {"−1.5 to 0 eV": 0.44, "−0.3 to 0 eV": 0.36, "0 to 0.3 eV": 0.42, "0 to 1.5 eV": 0.48}, "shares_at_the_fermi_level_percent": {"Rh 4d": 40, "Ge 4p": 28, "Ca 3d": 14, "Ge 4s": 4, "the rest": 13}, "states_at_the_fermi_level_per_eV_per_atom_of_its_element": {"Ca 3d": 0.27, "Rh 4d": 0.38, "Zn 3d": 0.013, "Ge 4s": 0.048, "Ge 4p": 0.36}}, "ground_state": {"method": "r²SCAN", "program": "our DFT code", "energy_above_hull_meV_per_atom": 11, "magnetic_order": "none"}, "notes_on_the_results": {"notes": ["Within 1.5 eV of the Fermi level the density of states, per eV and atom and averaged over about 0.1 eV, is highest (0.89) at the lower end of that range. Within 1.5 eV of the Fermi level it is lowest (0.33) at −0.45 eV."]}, "run_times": {"this_property": ["Our DFT code, r²SCAN single point with density of states, 2 runs (10 atoms, 324 k-points, 1,792-point k-mesh for the density of states): 30 to 32 s each on 16 vCPUs (AMD EPYC).", "Of these, the runs added for the analysis of the shells (methods run: r²SCAN) used 8.0 vCPU-minutes.", "Of these, the runs added for the analysis of the Fermi level (methods run: r²SCAN) used 8.5 vCPU-minutes.", "A calculation may also rest on runs that weren't added for it."]}}